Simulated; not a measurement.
{"formula": "RbGeBr3", "space_group": "Pna2_1", "property": "spin–orbit splittings at the band edges", "method": {"name": "r²SCAN with spin–orbit coupling", "program": "dft", "known_error": "In our tests on 11 semiconductors with no atom heavier than tellurium, r²SCAN's split-off energies were typically 5% under the measured ones (in Carrier and Wei, arXiv:cond-mat/0403409), while its gaps are usually too narrow, and its spin splittings have had only one test against measurement (Sakano et al., arXiv:1205.3005)."}, "notes": ["The bands, and so the gap, were made self-consistent with spin–orbit coupling, with no atom moved.", "Coordinates of k are in the reciprocal axes of the conventional cell.", "The remaining notes are on the crystal's structure and ground state.", "The gap of a halide in r²SCAN+rVV10 is typically 25 to 35% too narrow, by our tests."], "structure": {"cell": {"a": 8.187, "b": 7.407, "c": 11.17}, "sites": [["Rb", "4a", 0.0911, 0.0395, 0], ["Ge", "4a", 0.0338, 0.5184, 0.2303], ["Br", "4a", 0.0065, 0.5799, 0.0082], ["Br", "4a", 0.1816, 0.8089, 0.2832], ["Br", "4a", 0.2051, 0.8307, 0.7104]], "relaxed_in": "r²SCAN+rVV10", "starting_structure": "a measured one from the Crystallography Open Database"}, "values": {"r²SCAN_gap_without_the_coupling_eV": 2.14, "r²SCAN_gap_with_the_coupling_eV": 2.08, "valence_top_at": "Γ", "conduction_bottom_at": "near k = (0, 0.04, 0)", "valence_spin_splitting_meV": 0, "valence_spin_splitting_coefficient_α_eV_Å": 0.1, "conduction_spin_splitting_meV": 21, "conduction_spin_splitting_coefficient_α_eV_Å": 0.31}, "measured": ["Measured on RbGeBr3 (perovskite): band gap 2.74 eV."], "ground_state": {"method": "r²SCAN+rVV10", "program": "dft", "energy_above_hull_meV_per_atom": 0, "magnetic_order": "none"}, "notes_on_the_results": {"notes": ["Without the coupling, the conduction edge at Γ has three levels within 127 meV. With it, the second pair of levels there lies 112 meV higher than the first, and the third 200 meV higher. The closest fit to one threefold level has a split-off energy of 129 meV. That doesn't count as a value, since without the coupling another level lies only 261 meV beyond them, and may be among those pairs.", "Without the coupling, the valence edge isn't a threefold level that lies clear of the other bands, so it gets no split-off energy.", "Spins at the valence edge: the band's two branches lie within 1 meV of each other. Near Γ they part by 2αk, with a linear coefficient α of 0.10 eV Å across [0 0 1] and next to nothing along it. The spins circle round the point at right angles to k, in Rashba's pattern. Their component along any one axis makes up at most 55% of their squared length, with each direction of k weighted by its splitting squared. Rashba's pattern makes up 100% of the spins' squared length, with the same weights.", "Spins at the conduction edge: the band's two branches lie 21 meV apart. The edge lies 0.035 Å⁻¹ from Γ, where time reversal makes them meet, and 3.8 meV lower than the band there. Near Γ they part by 2αk, with a linear coefficient α of 0.31 eV Å along [0 1 0], 0.14 along [1 0 0], and next to nothing at right angles to both. The spins keep mostly to one axis, along [1 0 0]. Their component along it makes up 93% of their squared length, with each direction of k weighted by its splitting squared. But the spin–orbit field that splits the branches keeps less to one axis than the spins do, since they follow it more fully along some axes than along others. The field's share, which is the largest α² over the sum of α² along α's three principal axes, is 83%, and counts as the overall share. Rashba's pattern makes up 76% of the spins' squared length, with the same weights."]}, "run_times": {"this_property": ["r²SCAN single point (20 atoms, 18 k-points): 22 s on 4 vCPUs (AMD EPYC).", "r²SCAN single point (20 atoms, 72 k-points): 15 s on 16 vCPUs (AMD EPYC).", "r²SCAN single point with band energies, 2 runs (20 atoms, 18 k-points): 13 s (bands at 19 k-points) and 25 s (bands at 60 k-points) on 16 vCPUs (AMD EPYC).", "r²SCAN single point with band energies, 2 runs (20 atoms, 18 k-points, bands at 8 k-points): 28 to 30 s each on 4 vCPUs (AMD EPYC).", "r²SCAN+SOC single point with band energies (20 atoms, 18 k-points, with a search for the band edges over many further k-points): 2.4 min on 16 vCPUs (AMD EPYC).", "Together these used 58 vCPU-minutes."]}}